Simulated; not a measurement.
{"formula": "Ni3Sb2", "space_group": "Ibam", "property": "electric field gradients and quadrupole couplings", "method": {"name": "r²SCAN", "program": "our DFT code", "known_error": "In our tests on 74 crystals, 83 quadrupole couplings of various elements lay typically 10% from the measured ones, and within 25% four times in five, though small ones can be far off."}, "notes": ["The gradients are for atoms at rest. Vzz is the tensor's principal value of largest size. A coupling is the size of eQVzz/h, for the isotope's tabulated quadrupole moment Q (Stone, IAEA, INDC(NDS)-0833, 2021). A site's number counts its element's sites in the structure's order.", "Spin–orbit coupling is left out, which can move the gradients at and beside Sb. In our tests it moved some heavy elements' by next to nothing, and Bi's in Bi₂Se₃ by over half."], "caution": "Some of these results are doubtful; see the notes after them.", "structure": {"cell": {"a": 6.136, "b": 10.391, "c": 4.934}, "sites": [["Ni", "4a", 0, 0, 0.25], ["Ni", "8j", 0.1426, 0.4026, 0], ["Sb", "8j", 0.2442, 0.1521, 0]], "relaxed_in": "r²SCAN", "starting_structure": "a guess, made by putting other elements into another crystal's structure, and relaxing or resizing it with learned potentials"}, "values": {"sites": {"Ni1": {"Vzz_1e21_V_per_m2": -3.77, "asymmetry": 0.47, "isotope": "61Ni", "quadrupole_coupling_size_MHz": 14.8, "highest_NQR_line_MHz": 7.65}, "Ni2": {"Vzz_1e21_V_per_m2": 3.63, "asymmetry": 0.71, "isotope": "61Ni", "quadrupole_coupling_size_MHz": 14.2, "highest_NQR_line_MHz": 7.68}, "Sb": {"Vzz_1e21_V_per_m2": 9.25, "asymmetry": 0.16, "Vzz_axis": "along c", "isotope": "121Sb", "quadrupole_coupling_size_MHz": 122, "highest_NQR_line_MHz": 36.3}}}, "ground_state": {"method": "r²SCAN", "program": "our DFT code", "energy_above_hull_meV_per_atom": 84, "magnetic_order": "none"}, "notes_on_the_results": {"notes": ["By Löwdin's projections, Sb's p orbital along the axis of Vzz holds 1.11 electrons, and the two across it 1.21 each on average. These counts move charge from anions to cations, so they compare only between sites with like neighbours, and to about 0.03 electron. In our tests an imbalance of under 0.2 electron followed the gradient poorly.", "The gradient at Ni1 and Ni2 is less sure than the known error says. In our repeats of gradients over 0.3 × 10²¹ V/m² that passed our other checks, our DFT code's and VASP's sizes differed by over a quarter at 17 of 48 sites of Ni and 12 of 44 of Ir, against 4% of all others.", "At Ni1 and Ni2, a coarser mesh of k-points may change the gradient by up to a quarter, or by 0.04 × 10²¹ V/m² where it is small."]}, "run_times": {"this_property": ["Our DFT code, r²SCAN single point with electric field gradients, 2 runs (10 atoms): 31 s (1,176 k-points) and 35 s (2,560 k-points) on 16 vCPUs (Intel Xeon).", "Our DFT code, r²SCAN single point (10 atoms, 600 k-points): 49 s on 4 vCPUs (Intel Xeon).", "Together these used 21 vCPU-minutes."]}}